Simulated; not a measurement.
{"molecule": "MeOH", "what": "How methanol ionises, takes up an electron and breaks into ions, in the gas", "formula": "CH4O", "smiles": "CO", "about": "Each species is calculated as one molecule in vacuum, in its lowest form found. Molecules are chosen to fill series, and some have never been made.", "series": ["The ions of the hydroxyl compounds ROH, in the gas", "Ions by the loss of H from the hydroxyl compounds ROH, in the gas", "Ions by the loss of OH from the hydroxyl compounds ROH, in the gas"], "method": {"program": "PySCF 2.15.1, with density fitting. Our own code converges most of its orbitals, by direct minimisation, moves the atoms, and does some of its sums in a faster order.", "structures": "Relaxed in ωB97X-D3(BJ) and def2-TZVP (def2-SVP on C and H past 12 atoms), with core potentials beyond Kr, and with diffuse s and p functions for an anion. Differences of its forces gave the harmonic vibrations. Hirshfeld's charges and spins rest on spherical, spin-restricted Hartree–Fock atoms in their ground configurations, with fractional fillings.", "search": "A neutral's shapes, conformers and spins were searched with the learned potential OrbMol-v2, and then with DFT. Each ion was relaxed in its likely spins, first in def2-SVP, from the neutral's structure, from forms that the potential proposed and, with up to 8 atoms, from stretched and bent ones. It's the lowest form that any start reached, even if its bonds changed. Other isomers weren't searched for, and may lie lower.", "energies": "Differences of single points on those structures, with all electrons and scalar relativity (X2C), in x2c-TZVPPall with diffuse s, p and d functions (on H, x2c-TZVPall with a diffuse s). Each electronic state is the lowest found in ωB97X-D3(BJ), and the other methods start from it. Open shells are unrestricted, and so is a singlet where that was found to lower it. The main method is ωB97M-V, whose VV10 term is added after convergence, and B2GP-PLYP is a double hybrid. Each species has the spin that is lowest in ωB97M-V, unless all three other functionals put another lower. PBE0, and r²SCAN more so, tend to spread a hole or an extra electron too widely, which makes such ions too stable. An anion counts only if it holds its electron, in ωB97M-V and at its own structure, since the energy of one that doesn't depends on the basis.", "CCSD(T)": "On BHandHLYP's determinant of the same state, in x2c-QZVPPall with diffuse s to f functions (on H, x2c-TZVPPall with diffuse s and p). The empty orbitals are cut to the natural ones with fillings over about 10⁻⁴, and MP2 adds the rest. The valence is correlated, with the outer core of groups 1 to 12 and the filled d shell of groups 13 and 14. It isn't extrapolated to a complete basis.", "shared_terms": "Every method's value includes the same spin–orbit shift, from two-component X2C with Boettger's screening, in a split-valence basis, with 30% exact and 70% non-collinear Slater exchange, whose spin part is scaled where a transition metal's spin would otherwise change. In tests that scaling itself lowered a state by up to 0.14 eV (2% of an ionisation energy), and which states had it isn't recorded. The shift can also miss much of a degenerate level's lowering, which matters most in small radicals of heavy metals. Adiabatic values and thresholds are for 0 K, with the same unscaled zero-point energies. Vertical ones have none. An affinity is positive where the anion lies below the neutral.", "neutrals_whose_search_was_refined_in_PBE0-D3(BJ)_in_dft": ["MeOH", "OCH3", "CH3", "OH"]}, "checks_against_measurements": ["On 58 measured vertical ionisation energies of main-group molecules (all closed-shell, and mostly halides, hydrides and organics), ωB97M-V is off by a mean of 0.14 eV (1.3%), which passes the limit of 3% that was set beforehand, as do its trends. Its mean signed error is -0.7%, and its largest is 0.64 eV. Its differences between related molecules are 8% off, and 123 of the 123 that are clearly not zero have the right sign. The other methods' mean errors are PBE0-D3(BJ) 2.6% on 58, r²SCAN-D4 3.9% on 58, B2GP-PLYP-D3(BJ) 1.5% on 58, CCSD(T) 0.8% on 57.", "On 34 measured adiabatic ionisation energies of main-group molecules (mostly small hydrides, halides and alkyls, and none of Ga, In, Sn or Zn), ωB97M-V is off by a mean of 0.16 eV (1.6%), which passes the limit of 3% that was set beforehand, as do its trends. Its mean signed error is -1.5%, and its largest is 0.49 eV. Its differences between related molecules are 6% off, and 62 of the 63 that are clearly not zero have the right sign. The other methods' mean errors are PBE0-D3(BJ) 2.0% on 52, r²SCAN-D4 2.6% on 52, B2GP-PLYP-D3(BJ) 1.4% on 52, CCSD(T) 0.7% on 52. Cases that ωB97M-V was probably fitted to don't count for it.", "On 16 measured thresholds of dissociative ionisation (of halomethanes, three hydrides and three carbonyls), ωB97M-V is off by a mean of 0.25 eV (2.1%), which passes the limit of 3% that was set beforehand, as do its trends. Its mean signed error is -2.1%, and its largest is 0.86 eV. Its differences between related molecules are 8% off, and 20 of the 21 that are clearly not zero have the right sign. The other methods' mean errors are PBE0-D3(BJ) 0.8% on 16, r²SCAN-D4 2.1% on 16, B2GP-PLYP-D3(BJ) 4.0% on 16, CCSD(T) 1.0% on 14.", "Vertical affinities and the other thresholds have no check of their own."], "check_of_the_search": "120 of these molecules, of up to 25 atoms, were drawn at random and calculated again from other starts, with twice the search. Of 63 main-group ones, 59 kept their ionisation energies and adiabatic affinity within 0.05 eV (about 0.5% of an ionisation energy), and in 1 a value changed by over 0.2 eV or only one search found the ion. Of 57 with a transition metal, 54 kept their ionisation energies and adiabatic affinity within 0.05 eV (about 0.5% of an ionisation energy), and in none a value changed by over 0.2 eV or only one search found the ion.", "check_in_a_second_code": "Psi4 1.11 repeated ωB97M-V's single points for 56 small molecules drawn at random, from its own first guess and with no search for the electronic state. Of 99 adiabatic ionisation energies and affinities, 88 agree within 0.02 eV (about 0.2% of an ionisation energy, or 1% of an affinity), and 9 differ by over 0.1 eV. In 8 of those Psi4's total energies are the higher, as they would be if it stopped in a higher state. The median difference is 0.3 meV. ", "ionisation": {"vertical_ionisation_energy": {"eV": {"ωB97M-V": 10.93, "PBE0-D3(BJ)": 10.82, "r²SCAN-D4": 10.71, "B2GP-PLYP-D3(BJ)": 11.04, "CCSD(T)": 11.09}, "agreement": "They agree on its sign, and span 0.38 eV (3% of ωB97M-V's).", "of_which_eV": {"spin–orbit": 0.0}}, "adiabatic_ionisation_energy": {"eV": {"ωB97M-V": 10.59, "PBE0-D3(BJ)": 10.48, "r²SCAN-D4": 10.38, "B2GP-PLYP-D3(BJ)": 10.72, "CCSD(T)": 10.81}, "agreement": "They agree on its sign, and span 0.43 eV (4% of ωB97M-V's).", "of_which_eV": {"zero-point": -0.11, "spin–orbit": 0.0}}, "the_ion's_relaxation_from_the_neutral's_structure_in_ωB97M-V_eV": -0.22, "the_orbital_that_is_emptied_in_ωB97M-V": {"percent_on": {"O 2p": 75, "H 1s": 16, "C 2p": 7}, "rms_radius_Å": 1.2, "without_that_electron_it_is_a": "doublet"}}, "attachment": {"notes": ["At the neutral's structure, MeOH⁻ isn't bound in these calculations, so no vertical affinity is given.", "No form of MeOH⁻ was found that holds its electron and lies less than 1 eV above MeOH, in ωB97X-D3(BJ) and without zero-point energy."]}, "breaking": {"a_threshold_is": "The least energy that an electron has to bring, for two parts at rest in their lowest forms. An ion can appear later than that, since no barrier or rate of breaking is calculated, and attachment happens only at the molecule's resonances, which aren't calculated either. A negative threshold means that the step gives out energy. To break a bond into neutrals or an ion pair, an electron usually has to excite the molecule first, which can take several eV more than the energy given. Only the breaks that are listed were calculated, and another, such as one within a ligand or the loss of H2 or HX, may need less.", "breaks": [{"parts": [{"species": "OCH3", "name": "methoxy radical", "spins": {"OCH3": "doublet", "OCH3⁺": "singlet", "OCH3⁻": "singlet"}, "in_ωB97M-V_eV": {"adiabatic ionisation energy, to OCH3⁺ (rearranged)": 7.17, "adiabatic electron affinity": 1.46}, "notes": ["OCH3⁺ has 1 stretched or broken C–H bond (1.89 Å) and 1 new O–H contact at a bonding distance (0.98 Å).", "In the search's def2-SVP, the lowest form with the neutral's bonds is a triplet 3.5 eV higher, which may not be a minimum."]}, {"species": "H", "name": "hydrogen atom", "spins": {"H": "doublet", "H⁺": "singlet", "H⁻": "singlet"}, "in_ωB97M-V_eV": {"adiabatic ionisation energy": 13.45, "adiabatic electron affinity": 0.76}}], "thresholds": [{"bond dissociation energy at 0 K": "MeOH → OCH3 + H", "eV": {"ωB97M-V": 4.34, "PBE0-D3(BJ)": 4.19, "r²SCAN-D4": 4.15, "B2GP-PLYP-D3(BJ)": 4.33, "CCSD(T)": 4.44}, "agreement": "They agree on its sign, and span 0.29 eV (7% of ωB97M-V's).", "of_which_eV": {"zero-point": -0.41, "spin–orbit": 0.0}}, {"dissociative ionisation": "e⁻ + MeOH → OCH3⁺ (rearranged) + H + 2 e⁻", "eV": {"ωB97M-V": 11.52, "PBE0-D3(BJ)": 11.56, "r²SCAN-D4": 11.59, "B2GP-PLYP-D3(BJ)": 11.5, "CCSD(T)": 11.58}, "agreement": "They agree on its sign, and span 0.09 eV (1% of ωB97M-V's).", "of_which_eV": {"zero-point": -0.29, "spin–orbit": 0.0}, "dissociation_energy_of_MeOH⁺_into_these_in_ωB97M-V_eV": 0.93}, {"dissociative ionisation": "e⁻ + MeOH → OCH3 + H⁺ + 2 e⁻", "eV": {"ωB97M-V": 17.8, "PBE0-D3(BJ)": 17.83, "r²SCAN-D4": 17.76, "B2GP-PLYP-D3(BJ)": 17.9, "CCSD(T)": 18.04}, "agreement": "They agree on its sign, and span 0.28 eV (2% of ωB97M-V's).", "of_which_eV": {"zero-point": -0.41, "spin–orbit": 0.0}, "dissociation_energy_of_MeOH⁺_into_these_in_ωB97M-V_eV": 7.2}, {"dissociative attachment": "e⁻ + MeOH → OCH3⁻ + H", "eV": {"ωB97M-V": 2.88, "PBE0-D3(BJ)": 2.82, "r²SCAN-D4": 2.76, "B2GP-PLYP-D3(BJ)": 2.83, "CCSD(T)": 2.9}, "agreement": "They agree on its sign, and span 0.14 eV (5% of ωB97M-V's).", "of_which_eV": {"zero-point": -0.43, "spin–orbit": 0.0}}, {"dissociative attachment": "e⁻ + MeOH → OCH3 + H⁻", "eV": {"ωB97M-V": 3.58, "PBE0-D3(BJ)": 3.61, "r²SCAN-D4": 3.47, "B2GP-PLYP-D3(BJ)": 3.82, "CCSD(T)": 3.72}, "agreement": "They agree on its sign, and span 0.35 eV (10% of ωB97M-V's).", "of_which_eV": {"zero-point": -0.41, "spin–orbit": 0.0}}, {"ion pair": "e⁻ + MeOH → OCH3⁺ (rearranged) + H⁻ + e⁻", "eV": {"ωB97M-V": 10.76, "PBE0-D3(BJ)": 10.98, "r²SCAN-D4": 10.91, "B2GP-PLYP-D3(BJ)": 10.99, "CCSD(T)": 10.86}, "agreement": "They agree on its sign, and span 0.23 eV (2% of ωB97M-V's).", "of_which_eV": {"zero-point": -0.29, "spin–orbit": 0.0}}]}, {"parts": [{"species": "CH3", "name": "methyl radical", "spins": {"CH3": "doublet", "CH3⁺": "singlet", "CH3⁻": "singlet"}, "in_ωB97M-V_eV": {"adiabatic ionisation energy": 9.74, "adiabatic electron affinity": 0.05}}, {"species": "OH", "name": "hydroxyl radical", "spins": {"OH": "doublet", "OH⁺": "triplet", "OH⁻": "singlet"}, "in_ωB97M-V_eV": {"adiabatic ionisation energy": 12.98, "adiabatic electron affinity": 1.7}}], "thresholds": [{"bond dissociation energy at 0 K": "MeOH → CH3 + OH", "eV": {"ωB97M-V": 3.89, "PBE0-D3(BJ)": 3.8, "r²SCAN-D4": 3.61, "B2GP-PLYP-D3(BJ)": 3.79, "CCSD(T)": 3.86}, "agreement": "They agree on its sign, and span 0.28 eV (7% of ωB97M-V's).", "of_which_eV": {"zero-point": -0.36, "spin–orbit": 0.0}}, {"dissociative ionisation": "e⁻ + MeOH → CH3⁺ + OH + 2 e⁻", "eV": {"ωB97M-V": 13.63, "PBE0-D3(BJ)": 13.8, "r²SCAN-D4": 13.76, "B2GP-PLYP-D3(BJ)": 13.57, "CCSD(T)": 13.67}, "agreement": "They agree on its sign, and span 0.23 eV (2% of ωB97M-V's).", "of_which_eV": {"zero-point": -0.32, "spin–orbit": 0.0}, "dissociation_energy_of_MeOH⁺_into_these_in_ωB97M-V_eV": 3.04}, {"dissociative ionisation": "e⁻ + MeOH → CH3 + OH⁺ + 2 e⁻", "eV": {"ωB97M-V": 16.87, "PBE0-D3(BJ)": 16.76, "r²SCAN-D4": 16.61, "B2GP-PLYP-D3(BJ)": 16.72, "CCSD(T)": 16.78}, "agreement": "They agree on its sign, and span 0.26 eV (2% of ωB97M-V's).", "of_which_eV": {"zero-point": -0.4, "spin–orbit": 0.0}, "dissociation_energy_of_MeOH⁺_into_these_in_ωB97M-V_eV": 6.28}, {"dissociative attachment": "e⁻ + MeOH → CH3⁻ + OH", "eV": {"ωB97M-V": 3.84, "PBE0-D3(BJ)": 3.88, "r²SCAN-D4": 3.74, "B2GP-PLYP-D3(BJ)": 3.84, "CCSD(T)": 3.81}, "agreement": "They agree on its sign, and span 0.14 eV (4% of ωB97M-V's).", "of_which_eV": {"zero-point": -0.39, "spin–orbit": 0.0}}, {"dissociative attachment": "e⁻ + MeOH → CH3 + OH⁻", "eV": {"ωB97M-V": 2.19, "PBE0-D3(BJ)": 2.23, "r²SCAN-D4": 2.0, "B2GP-PLYP-D3(BJ)": 2.05, "CCSD(T)": 2.08}, "agreement": "They agree on its sign, and span 0.23 eV (11% of ωB97M-V's).", "of_which_eV": {"zero-point": -0.36, "spin–orbit": 0.0}}, {"ion pair": "e⁻ + MeOH → CH3⁺ + OH⁻ + e⁻", "eV": {"ωB97M-V": 11.93, "PBE0-D3(BJ)": 12.22, "r²SCAN-D4": 12.15, "B2GP-PLYP-D3(BJ)": 11.83, "CCSD(T)": 11.89}, "agreement": "They agree on its sign, and span 0.39 eV (3% of ωB97M-V's).", "of_which_eV": {"zero-point": -0.32, "spin–orbit": 0.0}}]}, {"parts": [{"species": "CH2OH", "name": "hydroxymethyl radical", "spins": {"CH2OH": "doublet", "CH2OH⁺": "singlet", "CH2OH⁻": "singlet"}, "in_ωB97M-V_eV": {"adiabatic ionisation energy": 7.48, "adiabatic electron affinity": -0.22}}, {"species": "H", "name": "hydrogen atom", "spins": {"H": "doublet", "H⁺": "singlet", "H⁻": "singlet"}, "in_ωB97M-V_eV": {"adiabatic ionisation energy": 13.45, "adiabatic electron affinity": 0.76}}], "thresholds": [{"bond dissociation energy at 0 K": "MeOH → CH2OH + H", "eV": {"ωB97M-V": 4.04, "PBE0-D3(BJ)": 3.91, "r²SCAN-D4": 3.85, "B2GP-PLYP-D3(BJ)": 3.98, "CCSD(T)": 4.07}, "agreement": "They agree on its sign, and span 0.22 eV (5% of ωB97M-V's).", "of_which_eV": {"zero-point": -0.38, "spin–orbit": 0.0}}, {"dissociative ionisation": "e⁻ + MeOH → CH2OH⁺ + H + 2 e⁻", "eV": {"ωB97M-V": 11.52, "PBE0-D3(BJ)": 11.56, "r²SCAN-D4": 11.59, "B2GP-PLYP-D3(BJ)": 11.5, "CCSD(T)": 11.58}, "agreement": "They agree on its sign, and span 0.09 eV (1% of ωB97M-V's).", "of_which_eV": {"zero-point": -0.29, "spin–orbit": 0.0}, "dissociation_energy_of_MeOH⁺_into_these_in_ωB97M-V_eV": 0.93}, {"dissociative ionisation": "e⁻ + MeOH → CH2OH + H⁺ + 2 e⁻", "eV": {"ωB97M-V": 17.5, "PBE0-D3(BJ)": 17.54, "r²SCAN-D4": 17.46, "B2GP-PLYP-D3(BJ)": 17.56, "CCSD(T)": 17.68}, "agreement": "They agree on its sign, and span 0.22 eV (1% of ωB97M-V's).", "of_which_eV": {"zero-point": -0.38, "spin–orbit": 0.0}, "dissociation_energy_of_MeOH⁺_into_these_in_ωB97M-V_eV": 6.9}, {"dissociative attachment": "e⁻ + MeOH → CH2OH⁻ + H", "eV": {"ωB97M-V": 4.26, "PBE0-D3(BJ)": 4.31, "r²SCAN-D4": 4.27, "B2GP-PLYP-D3(BJ)": 4.3, "CCSD(T)": 4.27}, "agreement": "They agree on its sign, and span 0.05 eV (1% of ωB97M-V's).", "of_which_eV": {"zero-point": -0.43, "spin–orbit": 0.0}}, {"dissociative attachment": "e⁻ + MeOH → CH2OH + H⁻", "eV": {"ωB97M-V": 3.28, "PBE0-D3(BJ)": 3.32, "r²SCAN-D4": 3.17, "B2GP-PLYP-D3(BJ)": 3.47, "CCSD(T)": 3.35}, "agreement": "They agree on its sign, and span 0.30 eV (9% of ωB97M-V's).", "of_which_eV": {"zero-point": -0.38, "spin–orbit": 0.0}}, {"ion pair": "e⁻ + MeOH → CH2OH⁺ + H⁻ + e⁻", "eV": {"ωB97M-V": 10.76, "PBE0-D3(BJ)": 10.98, "r²SCAN-D4": 10.91, "B2GP-PLYP-D3(BJ)": 10.99, "CCSD(T)": 10.86}, "agreement": "They agree on its sign, and span 0.23 eV (2% of ωB97M-V's).", "of_which_eV": {"zero-point": -0.29, "spin–orbit": 0.0}}]}], "notes": ["In ωB97M-V the lowest dissociative ionisation here is e⁻ + MeOH → OCH3⁺ (rearranged) + H + 2 e⁻, at 11.52 eV. It's the lowest in the other methods too.", "Of the thresholds given, the lowest whose ion keeps its own bonds is e⁻ + MeOH → CH2OH⁺ + H + 2 e⁻, at 11.52 eV.", "In ωB97M-V the lowest dissociative attachment here is e⁻ + MeOH → CH3 + OH⁻, at 2.19 eV. It's the lowest in the other methods too."]}, "structures": [{"species": "MeOH", "spin": "singlet", "in_ωB97X-D3(BJ)": {"parts": [{"part": "CH3", "count": 1, "distances_Å": {"C–H": [1.091, 1.097, 1.097]}, "Hirshfeld_charge_e": 0.08}, {"part": "OH", "count": 1, "distances_Å": {"C–O": 1.419, "O–H": 0.96}, "Hirshfeld_charge_e": -0.08}], "zero_point_energy_eV": 1.405, "harmonic_wavenumbers_cm⁻¹": "307 1068 1101 1180 1377 1488 1504 1516 3024 3078 3146 3882", "atoms_Å": "C 0.000 0.000 0.000; O 1.333 -0.328 -0.356; H -0.267 -0.383 0.993; H -0.178 1.082 -0.023; H -0.651 -0.472 -0.737; H 1.926 0.078 0.281"}}, {"species": "MeOH⁺", "spin": "doublet", "⟨S²⟩_in_ωB97M-V": 0.75, "starts_relaxed": {"by the learned potential": 32, "by DFT": 8}, "in_ωB97X-D3(BJ)": {"parts": [{"part": "CH3", "count": 1, "distances_Å": {"C–H": [1.087, 1.126, 1.127]}, "Hirshfeld_charge_e": 0.59, "Hirshfeld_spin": 0.39}, {"part": "OH", "count": 1, "distances_Å": {"C–O": 1.355, "O–H": 0.986}, "Hirshfeld_charge_e": 0.41, "Hirshfeld_spin": 0.61}], "zero_point_energy_eV": 1.291, "harmonic_wavenumbers_cm⁻¹": "292 916 976 1050 1240 1256 1291 1486 2723 2793 3214 3592", "atoms_Å": "C 0.000 0.000 0.000; O 1.295 -0.012 -0.398; H -0.200 -0.325 1.018; H -0.399 1.018 -0.270; H -0.578 -0.539 -0.803; H 1.926 -0.318 0.295"}}], "run_times": ["ωB97X-D3(BJ) relaxations of a neutral species, with its vibrations, and its single points in four functionals and with spin–orbit coupling, and its ions at that structure, its Hartree–Fock orbitals and its dipole in small fields, in PySCF, 6 runs (1 to 6 atoms): 6 to 64 s each on 4 vCPUs (AMD EPYC).", "CCSD(T) in a quadruple-zeta basis, in PySCF, 17 runs (1 to 6 atoms): 4 to 30 s each on 4 vCPUs (AMD EPYC).", "search over the ions' shapes, conformers and spins, with the learned potential OrbMol-v2, 4 runs (4 to 6 atoms): 24 to 34 s each on 4 vCPUs (AMD EPYC).", "ωB97X-D3(BJ) relaxations of a cation, with its vibrations, and its single points in four functionals and with spin–orbit coupling, in PySCF, 6 runs (1 to 6 atoms): 4 to 99 s each on 4 vCPUs (AMD EPYC).", "ωB97X-D3(BJ) relaxations of an anion, in PySCF (6 atoms): 61 s on 4 vCPUs (AMD EPYC).", "ωB97X-D3(BJ) relaxations of an anion, with its vibrations, and its single points in four functionals and with spin–orbit coupling, in PySCF, 5 runs (1 to 5 atoms): 4 to 70 s each on 4 vCPUs (AMD EPYC).", "search over shapes, conformers and spins, with the learned potential OrbMol-v2 (5 atoms): 15 s on 4 vCPUs (AMD EPYC)."]}